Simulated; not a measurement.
{"series": "CHCHC(CHC)CHCH* + O* → CHCHC(CHC)CHC* + OH*, on the clean faces of conductors", "what_changes": "the face", "about": "These values are gathered from the members' own records, and the series may have further members that aren't given here. A pair of members is compared in the methods that have both. The methods disagree on it if two put it in opposite orders, each by more than any stated margin, and it's otherwise too close to tell if one is within that margin. Signs are counted likewise. A percentage is null where the mean size is within the margin. Agreement between methods doesn't show that they're right.", "quantities": [{"quantity": "the reaction's energy, in eV", "methods_and_checks": ["Plane-wave PAW DFT. rev-vdW-DF2 made the structures and vibrations, from starts that learned potentials proposed, and r²SCAN+rVV10, optB88-vdW and RPBE are single points on those structures. optB88-vdW is close kin to rev-vdW-DF2, so their agreement shows little, and RPBE has no dispersion, so it binds large fragments too weakly. A star marks what is adsorbed. Each fragment is alone in its cell on a clean face, where a film that grows is crowded and rough. Energies are electronic, with no zero-point energy unless they say so. Against 9 binding energies of H, O and small molecules on Ru, Rh and Ir, derived from measurements, the mean absolute error was 0.33 eV (29% of the mean size) in rev-vdW-DF2, 0.49 (43%) in r²SCAN+rVV10, 0.33 (29%) in optB88-vdW and 0.29 (25%) in RPBE. In rev-vdW-DF2, all of them were too strong. RPBE's error is mostly that of NH₃ and two alkanes, which it binds too weakly or not at all. In rev-vdW-DF2, 7 differences between them of over 0.2 eV (0.61 on average) were 25% off, and 100% had the right sign. So rev-vdW-DF2 missed our pass mark (0.2 eV and 25%, with differences under 50% off and 85% right in sign). Trends between faces are barely tested. No measured case had a halogen, a precursor or a large ligand, or was on Mo or a compound."], "members": [{"member": "Co(0001)", "note": "CHCHC(CHC)CHCH* changes the cell's moment by -4.5 μB in rev-vdW-DF2, but by -1.7 in r²SCAN+rVV10, so their magnetic states may differ. CHCHC(CHC)CHC* changes the cell's moment by -5.2 μB in rev-vdW-DF2, but by -2.0 in r²SCAN+rVV10, so their magnetic states may differ.", "rev-vdW-DF2": 0.3, "r²SCAN+rVV10": 0.23, "optB88-vdW": 0.3, "RPBE": 0.29}, {"member": "Ni(111)", "rev-vdW-DF2": 0.18, "r²SCAN+rVV10": 0.08, "optB88-vdW": 0.18, "RPBE": 0.2}], "agreement": {"margin": 0.05, "all methods but RPBE": {"on_each_member's_sign": {"agree": 2, "disagree": 0}, "on_each_pair's_order": {"agree": 1, "disagree": 0}}, "all methods": {"on_each_member's_sign": {"agree": 2, "disagree": 0}, "on_each_pair's_order": {"agree": 1, "disagree": 0}}, "r²SCAN+rVV10 against rev-vdW-DF2": {"on_each_member's_sign": {"agree": 2, "disagree": 0}, "on_each_pair's_order": {"agree": 1, "disagree": 0}, "mean_difference": -0.085, "mean_absolute_difference_as_percent_of_the_mean_size": 35.4, "mean_absolute_difference_in_changes_between_members_as_percent_of_their_mean_size": 25.0}, "optB88-vdW against rev-vdW-DF2": {"on_each_member's_sign": {"agree": 2, "disagree": 0}, "on_each_pair's_order": {"agree": 1, "disagree": 0}, "mean_difference": 0.0, "mean_absolute_difference_as_percent_of_the_mean_size": 0.0, "mean_absolute_difference_in_changes_between_members_as_percent_of_their_mean_size": 0.0}, "RPBE against rev-vdW-DF2": {"on_each_member's_sign": {"agree": 2, "disagree": 0}, "on_each_pair's_order": {"agree": 1, "disagree": 0}, "mean_difference": 0.005, "mean_absolute_difference_as_percent_of_the_mean_size": 6.3, "mean_absolute_difference_in_changes_between_members_as_percent_of_their_mean_size": 25.0}}}, {"quantity": "the barrier, as the rise from the reactants to the highest of them, the top and the products, in eV", "methods_and_checks": ["Plane-wave PAW DFT. rev-vdW-DF2 made the structures and vibrations, from starts that learned potentials proposed, and r²SCAN+rVV10, optB88-vdW and RPBE are single points on those structures. optB88-vdW is close kin to rev-vdW-DF2, so their agreement shows little, and RPBE has no dispersion, so it binds large fragments too weakly. A star marks what is adsorbed. Each fragment is alone in its cell on a clean face, where a film that grows is crowded and rough. Energies are electronic, with no zero-point energy unless they say so. Against 15 barriers of small molecules on Ru, Rh, Ir and NiAl, derived from measurements (three are those of functionals that match molecular beams, one of them RPBE), the mean absolute error was 0.41 eV (46% of the mean size) in rev-vdW-DF2, 0.50 (55%) in r²SCAN+rVV10, 0.35 (39%) in optB88-vdW and 0.16 (18%) in RPBE. On average rev-vdW-DF2 put the 7 from the gas 0.56 eV (77%) too low, the 5 splittings on the surface 0.29 eV (31%) too low and the 3 recombinations 0.28 eV (22%) too high. In rev-vdW-DF2, 29 differences between them of over 0.2 eV (0.87 on average) were 58% off, and 86% had the right sign. So rev-vdW-DF2 missed our pass mark (0.2 eV and 25%, with differences under 50% off and 85% right in sign). RPBE met it. Trends between faces are barely tested. No measured case had a halogen, a precursor or a large ligand, or was on Mo or a silicide."], "members": [{"member": "Co(0001)", "note": "CHCHC(CHC)CHCH* changes the cell's moment by -4.5 μB in rev-vdW-DF2, but by -1.7 in r²SCAN+rVV10, so their magnetic states may differ. CHCHC(CHC)CHC* changes the cell's moment by -5.2 μB in rev-vdW-DF2, but by -2.0 in r²SCAN+rVV10, so their magnetic states may differ. The top changes the cell's moment by -4.4 μB in rev-vdW-DF2, but by -1.6 in r²SCAN+rVV10, so their magnetic states may differ.", "rev-vdW-DF2": 1.27, "r²SCAN+rVV10": 1.3, "optB88-vdW": 1.33, "RPBE": 1.3}, {"member": "Ni(111)", "rev-vdW-DF2": 1.36, "r²SCAN+rVV10": 1.25, "optB88-vdW": 1.4, "RPBE": 1.41}], "agreement": {"margin": 0.05, "all methods but RPBE": {"on_each_member's_sign": {"agree": 2, "disagree": 0}, "on_each_pair's_order": {"agree": 0, "disagree": 0, "too_close_to_tell": 1}}, "all methods": {"on_each_member's_sign": {"agree": 2, "disagree": 0}, "on_each_pair's_order": {"agree": 0, "disagree": 0, "too_close_to_tell": 1}}, "r²SCAN+rVV10 against rev-vdW-DF2": {"on_each_member's_sign": {"agree": 2, "disagree": 0}, "on_each_pair's_order": {"agree": 0, "disagree": 0, "too_close_to_tell": 1}, "mean_difference": -0.04, "mean_absolute_difference_as_percent_of_the_mean_size": 5.3, "mean_absolute_difference_in_changes_between_members_as_percent_of_their_mean_size": 155.6}, "optB88-vdW against rev-vdW-DF2": {"on_each_member's_sign": {"agree": 2, "disagree": 0}, "on_each_pair's_order": {"agree": 1, "disagree": 0}, "mean_difference": 0.05, "mean_absolute_difference_as_percent_of_the_mean_size": 3.8, "mean_absolute_difference_in_changes_between_members_as_percent_of_their_mean_size": 22.2}, "RPBE against rev-vdW-DF2": {"on_each_member's_sign": {"agree": 2, "disagree": 0}, "on_each_pair's_order": {"agree": 1, "disagree": 0}, "mean_difference": 0.04, "mean_absolute_difference_as_percent_of_the_mean_size": 3.0, "mean_absolute_difference_in_changes_between_members_as_percent_of_their_mean_size": 22.2}}}]}